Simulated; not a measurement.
{"formula": "Ti2CoGa3", "space_group": "P6_3/mmc", "property": "orbital make-up of the electronic states", "method": {"name": "r²SCAN, with Löwdin's projections of the states", "program": "our DFT code", "known_error": "In our tests on 61 crystals, our DFT code and VASP agreed within 0.05 eV on a centre and 1 point on a share nine times in ten, but another choice of orbitals often changes a share by 10 to 60% of itself, and typically moves a centre by 0.1 eV, or by 0.3 for an early metal's d and 0.7 for a metal's p."}, "notes": ["Our DFT code projects the states on free atoms' orbitals, made orthogonal by Löwdin's method, and our own script averages over energy, so counts and shares are approximate.", "A shell's centre is the mean energy of the middle 80% of its filled states, over all its element's atoms, and its marks are the means around their 10% and 90% points. Its count includes its share of the bonds, so a formally empty shell has one too.", "Energies are from the Fermi level, and states are counted down to −12 eV, or −17 for Ti 3d, Ga 4s and Ga 4p. A shell may have gaps between its marks, so its centre is a mean and needn't be a level. Weight in a distant band can pull a mark far out, and the centre too.", "Densities of states are of both spins, and are converged to about 5%, except beside narrow peaks and in dips. Those at the Fermi level are averaged over about 0.1 eV, so beside a steep edge they take in its tail.", "The rest of the states lies in shells that aren't named, such as most elements' outer s, or in no orbital, as between the atoms. Most metals' empty p shells aren't projected on, so their neighbours' counts and shares take in part of that weight.", "The remaining notes are on the crystal's structure and ground state.", "r²SCAN puts the magnetic metals Cr, Fe and Co too low in energy beside many of their compounds, so one that has been made can seem unstable, most of all where that element is among its competing phases.", "r²SCAN can give a metal moments that are too large, or that the real one lacks, and can choose the wrong order."], "structure": {"cell": {"a": 5.041, "c": 7.834}, "sites": [["Ti", "4f", "1/3", "2/3", 0.0626], ["Co", "2a", 0, 0, 0], ["Ga", "6h", 0.8314, 0.6628, 0.25]], "relaxed_in": "r²SCAN", "starting_structure": "a calculated one from the Alexandria database"}, "values": {"filled_shells": {"Ti 3d": {"electrons_per_atom": 2.9, "centre_eV": -1.53, "lower_mark_eV": -4.4, "upper_mark_eV": -0.3}, "Co 3d": {"electrons_per_atom": 7.9, "centre_eV": -1.77, "lower_mark_eV": -3.3, "upper_mark_eV": -0.6}, "Ga 4s": {"electrons_per_atom": 1.0, "centre_eV": -7.4, "lower_mark_eV": -10.7, "upper_mark_eV": -2.9}, "Ga 4p": {"electrons_per_atom": 2.5, "centre_eV": -3.85, "lower_mark_eV": -8.7, "upper_mark_eV": -1.0}}, "states_at_the_fermi_level_per_eV_per_atom": 0.39, "mean_states_per_eV_per_atom_in_ranges_from_the_fermi_level": {"−1.5 to 0 eV": 0.88, "−0.3 to 0 eV": 0.51, "0 to 0.3 eV": 0.41, "0 to 1.5 eV": 0.63}, "shares_at_the_fermi_level_percent": {"Ti 3d": 55, "Co 3d": 24, "Ga 4p": 14, "Ga 4s": 2, "the rest": 6}, "states_at_the_fermi_level_per_eV_per_atom_of_its_element": {"Ti 3d": 0.65, "Co 3d": 0.57, "Ga 4s": 0.014, "Ga 4p": 0.11}}, "ground_state": {"method": "r²SCAN", "program": "our DFT code", "energy_above_hull_meV_per_atom": 52, "magnetic_order": "ferromagnetic"}, "notes_on_the_results": {"notes": ["Within 1.5 eV of the Fermi level the density of states, per eV and atom and averaged over about 0.1 eV, is highest (1.17) at −1.25 eV. Within 1.5 eV of the Fermi level it is lowest (0.27) at +0.35 eV."]}, "run_times": {"this_property": ["Our DFT code, r²SCAN single point with density of states (12 atoms, 320 k-points, 2,025-point k-mesh for the density of states, spin-polarised): 21 s on 16 vCPUs (AMD EPYC)."]}}